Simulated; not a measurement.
{"formula": "SrHfS3", "space_group": "Pnma", "property": "electric field gradients and quadrupole couplings", "method": {"name": "r²SCAN", "program": "dft", "known_error": "In our tests on 74 crystals, 83 quadrupole couplings of various elements lay typically 10% from the measured ones, and within 25% four times in five, though small ones can be far off."}, "notes": ["The gradients are for atoms at rest. Vzz is the tensor's principal value of largest size. A coupling is the size of eQVzz/h, for the isotope's tabulated quadrupole moment Q (Stone, IAEA, INDC(NDS)-0833, 2021). A site's number counts its element's sites in the structure's order.", "Spin–orbit coupling is left out, which can move the gradients at and beside Hf. In our tests it moved some heavy elements' by next to nothing, and Bi's in Bi₂Se₃ by over half.", "The remaining notes are on the crystal's structure and ground state.", "The gap in r²SCAN is typically 20 to 30% too narrow, by our tests.", "With spin–orbit coupling a gap in r²SCAN is usually too narrow, so it needn't be nearer the real one than the gap without."], "caution": "Some of these results are doubtful; see the notes after them.", "values": {"sites": {"Sr": {"Vzz_1e21_V_per_m2": -3.0, "asymmetry": 0.06, "isotope": "87Sr", "quadrupole_coupling_size_MHz": 22.1, "highest_NQR_line_MHz": 3.68}, "Hf": {"Vzz_1e21_V_per_m2": 4.21, "asymmetry": 0.44, "isotope": "177Hf", "quadrupole_coupling_size_MHz": 343, "highest_NQR_line_MHz": 72.1}, "S1": {"Vzz_1e21_V_per_m2": 2.57, "asymmetry": 0.32, "Vzz_axis": "along b", "isotope": "33S", "quadrupole_coupling_size_MHz": 4.32, "highest_NQR_line_MHz": 2.19}, "S2": {"Vzz_1e21_V_per_m2": -2.73, "asymmetry": 1.0, "isotope": "33S", "quadrupole_coupling_size_MHz": 4.59, "highest_NQR_line_MHz": 2.65}}}, "structure": {"cell": {"a": 7.088, "b": 9.746, "c": 6.741}, "sites": [["Sr", "4c", 0.0768, 0.25, 0.4768], ["Hf", "4a", 0, 0, 0], ["S", "4c", 0.4823, 0.25, 0.5941], ["S", "8d", 0.1981, 0.548, 0.694]], "relaxed_in": "r²SCAN", "starting_structure": "a calculated one from the Materials Project"}, "ground_state": {"method": "r²SCAN", "program": "dft", "energy_above_hull_meV_per_atom": 7, "magnetic_order": "none"}, "notes_on_the_results": {"notes": ["By Löwdin's projections, S1's p orbital along the axis of Vzz holds 1.54 electrons, and the two across it 1.61 each on average; S2's p orbital along the axis of Vzz holds 1.63 electrons, and the two across it 1.57 each on average. These counts move charge from anions to cations, so they compare only between sites with like neighbours, and to about 0.03 electron. In our tests an imbalance of under 0.2 electron followed the gradient poorly.", "Where the asymmetry is near 1, Vzz's sign and axis say little.", "The remaining notes are on the crystal's structure and ground state.", "The crystal lies 7 meV per atom above another structure of this formula, one from OQMD in space group Pnma too but with its atoms arranged differently."]}, "run_times": {"this_property": ["r²SCAN single point with electric field gradients (20 atoms, 90 k-points): 22 s on 4 vCPUs (AMD EPYC).", "r²SCAN single point (20 atoms, 90 k-points): 36 s on 4 vCPUs (AMD EPYC).", "Together these used 3.9 vCPU-minutes."]}}